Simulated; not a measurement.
{"formula": "ScTiB4", "space_group": "P6/mmm", "property": "Bader charges", "method": {"name": "r²SCAN, with Bader's analysis of the density", "program": "our DFT code", "known_error": "In our tests on over 100 crystals, our DFT code's and VASP's mean charges of an element differed by 0.01 e in the median, and by about 0.3 e at most, in perchlorates, where our DFT code's match a calculation with all the electrons."}, "notes": ["A Bader charge is not an oxidation state: in a salt it's usually smaller, and in an alloy it also counts how the atoms share the space.", "Our own script averages the atoms' charges, and gives any maximum of the density on a bond between two like atoms of a non-metal or metalloid to those atoms.", "Electrons between the atoms, as in an electride, count as an atom's unless the density has a maximum there."], "values": {"mean_charges_e": {"Sc": 1.53, "Ti": 1.59, "B": -0.78}, "mean_basin_volumes_Å3": {"Sc": 9.4, "Ti": 8.4, "B": 9.4}}, "structure": {"cell": {"a": 3.072, "c": 6.784}, "sites": [["Sc", "1a", 0, 0, 0], ["Ti", "1b", 0, 0, 0.5], ["B", "4h", "1/3", "2/3", 0.264]], "relaxed_in": "r²SCAN", "starting_structure": "a calculated one, made by putting other elements into a structure from the Materials Project or the Crystallography Open Database and relaxing it with the learned potential PET-OMat"}, "ground_state": {"method": "r²SCAN", "program": "our DFT code", "energy_above_hull_meV_per_atom": 2, "magnetic_order": "none"}, "run_times": {"this_property": ["Our DFT code, r²SCAN single point with Bader charges (6 atoms, 2,048 k-points): 11 s on 4 vCPUs (AMD EPYC)."]}}